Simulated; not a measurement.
{"formula": "PtGeTe", "space_group": "Pmn2_1", "property": "orbital make-up of the electronic states", "method": {"name": "r²SCAN, with Löwdin's projections of the states", "program": "our DFT code", "known_error": "In our tests on 61 crystals, our DFT code and VASP agreed within 0.05 eV on a centre and 1 point on a share nine times in ten, but another choice of orbitals often changes a share by 10 to 60% of itself, and typically moves a centre by 0.1 eV, or by 0.3 for an early metal's d and 0.7 for a metal's p."}, "notes": ["Our DFT code projects the states on free atoms' orbitals, made orthogonal by Löwdin's method, and our own script averages over energy, so counts and shares are approximate.", "A shell's centre is the mean energy of the middle 80% of its filled states, over all its element's atoms, and its marks are the means around their 10% and 90% points. Its count includes its share of the bonds, so a formally empty shell has one too.", "Energies are from the Fermi level, and states are counted down to −12 eV, or −17 for Ge 4s, Ge 4p, Te 5s and Te 5p. A shell may have gaps between its marks, so its centre is a mean and needn't be a level. Weight in a distant band can pull a mark far out, and the centre too.", "Densities of states are of both spins, and are converged to about 5%, except beside narrow peaks and in dips. Those at the Fermi level are averaged over about 0.1 eV, so beside a steep edge they take in its tail.", "The rest of the states lies in shells that aren't named, such as most elements' outer s, or in no orbital, as between the atoms. Most metals' empty p shells aren't projected on, so their neighbours' counts and shares take in part of that weight.", "These states are calculated without spin–orbit coupling, which would split Pt 5d and Te 5p."], "values": {"filled_shells": {"Pt 5d": {"electrons_per_atom": 8.8, "centre_eV": -4.19, "lower_mark_eV": -6.0, "upper_mark_eV": -2.5}, "Ge 4s": {"electrons_per_atom": 1.6, "centre_eV": -8.65, "lower_mark_eV": -11.0, "upper_mark_eV": -3.5}, "Ge 4p": {"electrons_per_atom": 2.6, "centre_eV": -3.65, "lower_mark_eV": -8.1, "upper_mark_eV": -1.2}, "Te 5s": {"electrons_per_atom": 1.8, "centre_eV": -12.14, "lower_mark_eV": -13.4, "upper_mark_eV": -6.1}, "Te 5p": {"electrons_per_atom": 4.1, "centre_eV": -3.9, "lower_mark_eV": -7.2, "upper_mark_eV": -1.0}}, "states_at_the_fermi_level_per_eV_per_atom": 0.11, "mean_states_per_eV_per_atom_in_ranges_from_the_fermi_level": {"−1.5 to 0 eV": 0.34, "−0.3 to 0 eV": 0.14, "0 to 0.3 eV": 0.13, "0 to 1.5 eV": 0.32}, "shares_at_the_fermi_level_percent": {"Te 5p": 42, "Pt 5d": 23, "Ge 4p": 18, "Ge 4s": 8, "Te 5s": 4, "the rest": 4}, "states_at_the_fermi_level_per_eV_per_atom_of_its_element": {"Pt 5d": 0.078, "Ge 4s": 0.029, "Ge 4p": 0.062, "Te 5s": 0.015, "Te 5p": 0.14}}, "structure": {"cell": {"a": 3.958, "b": 5.205, "c": 6.297}, "sites": [["Pt", "2a", 0, 0.2257, 0], ["Ge", "2a", 0, 0.0303, 0.3623], ["Te", "2a", 0, 0.4487, 0.6171]], "relaxed_in": "r²SCAN", "starting_structure": "a calculated one from the Alexandria database"}, "ground_state": {"method": "r²SCAN", "program": "our DFT code", "energy_above_hull_meV_per_atom": 45, "magnetic_order": "none"}, "notes_on_the_results": {"notes": ["Within 1.5 eV of the Fermi level the density of states, per eV and atom and averaged over about 0.1 eV, is highest (0.65) at −1.40 eV. Within 1.5 eV of the Fermi level it is lowest (0.11) at +0.05 eV.", "The remaining notes are on the crystal's structure and ground state.", "The crystal lies 45 meV per atom above another structure of this formula, one built by analogy with a form of PtSiTe, in space group Pbca."]}, "run_times": {"this_property": ["Our DFT code, r²SCAN single point with density of states (6 atoms, 378 k-points, 2,431-point k-mesh for the density of states): 96 s on 16 vCPUs (Intel Xeon)."]}}